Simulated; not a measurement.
{"formula": "ZnGeAs2", "space_group": "I-42d", "property": "point defect", "of": {"defect": "interstitial Ge"}, "method": {"name": "r²SCAN supercell at one k-point, searched from several starting structures in PBEsol, corrected for its size, and set against HSE06's band edges", "program": "VASP 6.6.1, with our DFT code for the band edges and the permittivity, and pydefect 0.10.1 for the correction", "known_error": "This sort of defect wasn't checked systematically, but donors' levels deeper than 0.1 eV were 0.4 eV from measured ones on average, and anion vacancies' 0.6 eV; formation energies were 0.5 eV off for Schottky and Frenkel pairs, nearly all in halides, and a like calculation of neutral oxygen vacancies was 0.8 eV off."}, "notes": ["Charges from +4 to −2 were calculated, in a supercell of 48 atoms whose images lie 10.6 Å apart. There, at one k-point, VASP relaxed 27 defect structures with PBEsol, and then, with r²SCAN, the best at each charge that the defect held. A relaxation stops, often at its first step in the second functional, once it is predicted to gain under 4 meV more in the first or 8 meV in the second, and that gain is counted. One that runs out of steps may have up to 50 meV left. The size correction (after Kumagai and Oba) uses a static permittivity of 15.0 to 15.5 by axis.", "Each charge's spin was chosen in PBEsol, at a k-point that splits degenerate levels, so a higher one may be the true one. Only a few of its possible places were calculated, so a lower one may have been missed. Only the nearest neighbours are listed, so longer bonds may be left out."], "caution": "The crystal's structure or ground state is in some doubt; see the notes after the results.", "values": {"host_band_gap_eV": 1.03, "stable_charges": [2, 0], "transition_levels": [{"charges": "+2/0", "above_valence_band_eV": 0.65, "below_conduction_band_eV": 0.38}], "formation_energy_with_fermi_level_at_valence_band_top_eV": {"+2": 2.43, "+1": 3.24, "0": 3.73, "-1": 4.85, "-2": 5.93}, "formation_energy_with_fermi_level_in_mid_gap_eV": 3.46, "growth_for_these_energies": {"favours_the_defect": "most", "chemical_potentials_from_elements_at_0_K_eV": {"Ge": 0.0}, "in_equilibrium_with": ["elemental Ge"]}, "opposite_growth": {"chemical_potentials_from_elements_at_0_K_eV": {"Ge": -0.24}, "in_equilibrium_with": ["solid ZnAs₂ from the Materials Project"], "adds_to_formation_energy_eV": 0.24}, "capture_of_a_carrier": {"charge_before": 1, "captures": "electron", "zero_phonon_line_eV": 0.54, "relaxation_energy_eV": 0.69, "mean_phonon_energy_meV": null, "huang_rhys_factor": null, "classical_barrier_to_nonradiative_capture_eV": null, "emission_peak_if_radiative_eV": null, "emission_width_at_300_K_eV": null}}, "structure": {"cell": {"a": 5.672, "c": 11.203}, "sites": [["Zn", "4a", 0, 0, 0], ["Ge", "4b", 0, 0, 0.5], ["As", "8d", 0.2509, 0.25, 0.125]], "relaxed_in": "r²SCAN", "starting_structure": "a measured one from the Crystallography Open Database"}, "ground_state": {"method": "r²SCAN", "program": "our DFT code", "energy_above_hull_meV_per_atom": 0, "magnetic_order": "none"}, "notes_on_the_results": {"notes": ["Aligned by the mean electrostatic potential, HSE06's valence-band top lies 0.18 eV below r²SCAN's, and its conduction-band bottom 0.24 eV above r²SCAN's, whose gap is 0.61 eV with the supercell's settings. Unless it is said below, a deep level stays put while those edges move, so its depth changes by that edge's shift.", "The level (+2/0) takes more than one electron at once (negative U), and there the charge +1 lies 0.16 eV higher. No negative state was found to be stable in the gap (though the crossing (0/−1) lies only 0.09 eV inside the conduction band).", "At a charge of +2, it has 2 Zn at 2.57 Å, 6 As at 2.68 to 3.10 Å and 2 Ge at 2.75 Å. At a charge of 0, it has 3 As at 2.41 to 2.89 Å, 1 Ge at 2.44 Å and 1 Zn at 2.68 Å, and one As atom has moved 1.0 Å away from it.", "At a charge of −2 it or the atoms near it can rearrange, but the best such structure that was found misses being stable by 0.13 eV where it comes nearest: it has 1 Ge at 2.36 Å, 2 As at 2.41 to 2.52 Å and 1 Zn at 2.51 Å, and one As atom has moved 1.2 Å away from it.", "At a charge of +1 the defect can capture an electron from the conduction-band bottom, which frees 0.54 eV. The atoms then rearrange, by 43.3 amu^½ Å in mass-weighted distance, and give 0.69 eV to phonons, which is more than that, so it gives off no light. An atom moves by 1.5 Å or more, so that distance is too long if a like site lies nearer. By the forces that set off that motion, the phonons' mean energy is 6 meV, and so the Huang–Rhys factor is 112. The two states' parabolas cross 0.01 eV up, which is the classical barrier to capture without light. Any error in HSE06's gap passes into these energies. This capture is at the level (+1/0), 0.49 eV above the valence-band top and 0.54 eV below the conduction-band bottom. That isn't among the levels above, since the state at a charge of +1 misses being stable by 0.16 eV where it comes nearest. In that state, with one unpaired electron and 32% of the atoms' spin on one Ge and one As, it has 2 Zn at 2.55 to 2.58 Å, 2 Ge at 2.75 to 2.79 Å and 6 As at 2.76 to 3.00 Å. One pair of parabolas doesn't describe so long a move, so the phonons' energy, the Huang–Rhys factor and the barrier can't be trusted. In our tests in GaN, this method's emission peaks were 0.15 to 0.9 eV too low.", "The remaining notes are on the crystal's structure and ground state.", "Only estimates put some other structures of this formula higher, so one may still be lower. They rest partly on a stored DFT result in our DFT code's r²SCAN+rVV10, shifted by a fit to the scale of our DFT code's r²SCAN, and partly on a structure that a learned potential relaxed, and DFT didn't.", "At its size, the gap in r²SCAN is typically 20 to 40% too narrow, by our tests, and can be under half the real one."]}, "run_times": {"this_property": ["Our DFT code, r²SCAN single point (8 atoms, 75 k-points): 9 s on 4 vCPUs (AMD EPYC).", "Our DFT code, HSE06 single point with band energies (8 atoms, 75 k-points, bands at 2 k-points): 41 s on 16 vCPUs (AMD EPYC).", "Our DFT code, r²SCAN single point with band energies (8 atoms, 5×5×5 k-mesh, bands at 4 k-points): 22 s on 4 vCPUs (AMD EPYC).", "Our DFT code, r²SCAN DFPT Γ-point phonons, permittivity and Born charges with their ground state (8 atoms, 200 k-points, 4,320-point k-mesh for the field's response in a reduced basis): 29 min on 32 vCPUs (Intel Xeon).", "pydefect, finite-size charge corrections, 26 runs: 2 to 3 s each on 4 vCPUs (AMD EPYC), summing to 56 s.", "Its runs, timed or not, include those on the perfect crystal, and any on an element, but not those behind its hull of competing phases."]}}